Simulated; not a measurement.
{"formula": "Cs2PdSe8", "space_group": "I4_1/acd", "property": "relaxed structure and ground state", "method": {"name": "B3LYP", "program": "dft", "in_general": "The crystal is relaxed with density functional theory in a plane-wave PAW code, using B3LYP, a hybrid functional that was fitted to molecules, with a fifth of exact exchange, with spin. DFT starts from a learned potential's guess (PET-MAD or PET-OMat) where that lies near the starting structure, and from the starting structure too where the guess goes far. A few collinear magnetic orders are tried wherever a moment survives, and the relaxation keeps the starting symmetry unless such an order lowers it. All this is at 0 K, for perfectly ordered crystals, without zero-point energy, spin–orbit coupling, a Hubbard U or long-range dispersion forces. Here r²SCAN relaxes each crystal first and searches its magnetic orders. B3LYP then relaxes it again on a coarser k-mesh, and its energy is corrected to the usual mesh by the change that r²SCAN shows between the two. In HSE06, where we tested it, that leaves an error of about 2 meV per atom in an insulator, and up to 20 in a metal. Where both functionals give a crystal no moments and a gap of over 0.15 eV, and r²SCAN shows that the coarser mesh displaces its structure, that is corrected in the same way."}, "structure": {"origin_choice": 2, "cell": {"a": 15.692, "c": 14.012}, "sites": [["Cs", "16f", 0.1174, 0.3674, 0.125], ["Pd", "8a", 0, 0.25, 0.375], ["Se", "32g", 0.033, 0.0944, 0.878], ["Se", "32g", 0.0836, 0.0061, 0.3352]], "relaxed_in": "B3LYP", "starting_structure": "a calculated one from the Materials Project", "before_relaxation": {"space_group": "I4_1/acd", "origin_choice": 2, "cell": {"a": 15.221, "c": 13.165}, "sites": [["Cs", "16f", 0.1156, 0.3656, 0.125], ["Pd", "8a", 0, 0.25, 0.375], ["Se", "32g", 0.0289, 0.0917, 0.8841], ["Se", "32g", 0.0928, 0.0047, 0.3404]]}}, "values": {"volume_Å3_per_atom": 39.21, "density_g_per_cm3": 3.87, "formation_energy_eV_per_atom": -0.597, "band_gap_eV": 2.53, "least_direct_gap_eV": 2.53, "magnetic_order": "none"}, "notes_on_the_results": {"notes": ["Relaxed Cs₂PdSe₈: space group I4_1/acd, 44 atoms in the primitive cell, 39.21 Å³ per atom, 3.87 g/cm³", "Neighbours: Cs has 10 Se at 3.80 to 4.55 Å and 2 Pd at 4.37 Å [2 more Se at 4.75 Å]. Pd has 4 Se at 2.50 Å [PdSe₄ square]. Se1 has 1 Se at 2.37 Å, 1 Pd at 2.50 Å (Se–Se–Pd 114°) and 3 Cs (1 at 3.80, 1 at 3.83 and 1 at 4.23 Å). Se2 has 2 Se at 2.37 and 2.40 Å (107° apart) and 2 Cs at 3.87 and 4.55 Å.", "Formation energy: −0.597 eV per atom, from bcc Cs (space group Im-3m), fcc Pd (space group Fm-3m, ferromagnetic in the lowest state that our search found in B3LYP, unlike the real metal) and trigonal Se (space group P3_121).", "Magnetism: no moments.", "r²SCAN had relaxed the crystal to 34.61 Å³ per atom.", "Band gap (B3LYP): 2.53 eV, direct, at the zone-boundary point k = (1, 0, 0). On this structure r²SCAN's gap is 1.50 eV, and direct. Here k is in the reciprocal axes of the conventional cell."]}, "run_times": {"this_calculation": ["The learned potential PET-MAD, first guess at the structure, which DFT may not use (44 atoms): 11 s on 4 vCPUs (Intel Xeon).", "r²SCAN single point, 3 runs (44 atoms): from 23 s to 33 s (both of those: 3×3×3 k-mesh) on 16 vCPUs (Intel Xeon), summing to 89 s.", "r²SCAN single point (44 atoms, 4 k-points): 28 s on 4 vCPUs (AMD EPYC).", "r²SCAN relaxation (44 atoms, 2×2×2 k-mesh, 5 steps): 56 s on 16 vCPUs (Intel Xeon).", "B3LYP relaxation, 2 runs (44 atoms, 4 k-points): 3.0 min (2 steps) and 5.6 min (9 steps) on 32 vCPUs (AMD EPYC).", "r²SCAN single point with band energies, 2 runs (44 atoms, 2×2×2 k-mesh): 19 s (bands at 3 k-points) and 28 s (bands at 11 k-points) on 16 vCPUs (AMD EPYC).", "B3LYP single point (44 atoms, 4 k-points): 56 s on 32 vCPUs (AMD EPYC).", "Together these used 6.0 vCPU-hours."]}}